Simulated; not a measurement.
{"formula": "InGa4Sn2", "space_group": "C2/c", "property": "relaxed structure and formation energy", "method": {"name": "r²SCAN", "program": "dft", "known_error": "On alloys and other crystals with few anions or none in our tests, it missed measured formation enthalpies by 0.05 eV per atom and volumes by 1.5% on average. Its competing phases and elements may have used any of our builds. Put on one zero, their energies agreed within 0.13 meV per atom in nine of ten, but about one magnetic run in fifty ended in another state."}, "notes": ["DFT took every step of the relaxation. No distortion of lower symmetry was looked for, except any that an order of spins or orbitals brings, so the crystal may be unstable against one.", "The values with spin–orbit coupling rest on a further run, with no atom moved. All the others leave it out.", "The hull is built from a list of measured and predicted phases of these elements, in the same method. Most of those were relaxed by a learned potential and then loosely by DFT, which in a few left the potential's cell as it was.", "The states at the Fermi level are averaged over about 0.1 eV.", "A label such as Ga1 counts that element's sites, in the structure's order.", "The formation energy is relative to tetragonal In, α-Ga and grey Sn.", "Our list of phases has no other structure of this formula, so none was compared.", "r²SCAN puts grey tin, the reference for Sn, about 0.1 eV per atom too far below white tin, the metal (against the real difference in Mehl et al., arXiv:2010.07168). So a metal's formation energy can be about 0.1 eV too high for each Sn atom, as our fit to measured intermetallics also finds, with a wide scatter. That changes its energy above the hull only where elemental Sn is a competing phase."], "caution": "Some of these results are doubtful; see the notes after them.", "values": {"formation_energy_eV_per_atom": 0.09, "energy_above_hull_meV_per_atom": 90, "cohesive_energy_eV_per_atom": 2.81, "band_gap_eV": 0.0, "states_at_fermi_level_per_eV_per_atom": 0.28, "unenhanced_sommerfeld_coefficient_mJ_per_K2_per_mol_of_atoms": 0.66, "density_g_per_cm3": 6.31, "volume_Å3_per_atom": 23.71, "magnetic_order": "none", "formation_energy_with_spin_orbit_eV_per_atom": 0.091, "band_gap_with_spin_orbit_eV": 0.0, "states_at_fermi_level_with_spin_orbit_per_eV_per_atom": 0.28, "dimensions_of_bonding": 3, "is_polar": false, "nearest_neighbours_Å": {"Ga–Ga": 2.5, "Ga–Sn": 2.72, "In–Ga": 2.76}, "neighbours": {"In": "6 Ga (2 at 2.76, 2 at 3.10 and 2 at 3.30 Å, the nearest two 173° apart) and 2 Sn at 3.32 Å", "Ga1": "2 Ga at 2.50 and 2.52 Å, 1 Sn at 2.72 Å and 2 In at 2.76 and 3.30 Å", "Ga2": "3 Ga (1 at 2.52 and 2 at 3.16 Å), 3 Sn (1 at 2.74, 1 at 2.82 and 1 at 2.87 Å) and 1 In at 3.10 Å", "Sn": "4 Ga at 2.72 to 2.87 Å, 2 Sn at 3.20 Å and 1 In at 3.32 Å"}, "lowest_mixture_of_other_formulas": [{"formula": "Ga", "share_of_atoms": 0.571}, {"formula": "Sn", "share_of_atoms": 0.286}, {"formula": "In", "share_of_atoms": 0.143}], "energy_above_that_mixture_meV_per_atom": 90}, "structure": {"cell": {"a": 16.914, "b": 6.661, "c": 6.238, "beta": 109.16}, "sites": [["In", "4e", 0, 0.2167, 0.25], ["Ga", "8f", 0.0687, 0.2425, 0.7158], ["Ga", "8f", 0.1747, 0.0367, 0.3056], ["Sn", "8f", 0.179, 0.4471, 0.2985]], "relaxed_in": "r²SCAN", "before_relaxation": {"source": "a calculated one from the Alexandria database", "space_group": "C2/c", "cell": {"a": 16.517, "b": 6.591, "c": 5.997, "beta": 93.72}, "sites": [["In", "4e", 0, 0.2283, 0.25], ["Ga", "8f", 0.0783, 0.2666, 0.7518], ["Ga", "8f", 0.1623, 0.0421, 0.468], ["Sn", "8f", 0.1819, 0.3956, 0.1712]]}}, "notes_on_the_results": {"notes": ["The crystal's relaxation moved far from the starting structure.", "Started from a learned potential's guess instead, DFT relaxes the crystal into another form, which isn't clearly lower.", "No moments survive from a start with parallel spins.", "Its electrons could fill whole bands, but these overlap the next by at least 1.75 eV."]}, "run_times": {"relaxation_and_ground_state": ["The learned potential PET-MAD, first guess at the structure, which DFT may not use (14 atoms): 12 s on 4 vCPUs (Intel Xeon).", "r²SCAN single point, 4 runs (14 atoms): from 10 s (108 k-points, light settings) to 35 s (36 k-points, spin-polarised) on 4 vCPUs, summing to 70 s.", "r²SCAN single point, 4 runs (14 atoms): from 9 s (120 k-points, spin-polarised, light settings) to 14 s (288 k-points) on 16 vCPUs, summing to 47 s.", "r²SCAN relaxation, 7 runs (14 atoms): from 14 s (48 k-points, 10 steps) to 49 s (288 k-points, 9 steps) on 16 vCPUs, summing to 3.5 min.", "r²SCAN single point with band energies (14 atoms, 147 k-points, bands at 218 k-points): 20 s on 16 vCPUs (AMD EPYC).", "r²SCAN single point with density of states (14 atoms, 60 k-points, 480-point k-mesh for the density of states): 17 s on 16 vCPUs (Intel Xeon).", "r²SCAN+SOC single point with density of states (14 atoms, 60 k-points, 480-point k-mesh for the density of states): 57 s on 16 vCPUs (AMD EPYC).", "Together these used 1.7 vCPU-hours."]}}